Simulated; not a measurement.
{"formula": "BaRuZn2Ge", "space_group": "P4/mmm", "property": "optical response and colour of a metal", "method": {"name": "r²SCAN", "program": "dft", "known_error": "In our tests on 21 metals, its reflectance near 633 nm missed the measured one by 4 percentage points in the median, but by 19 to 28 in copper, TiN and AuAl₂, and in an earlier test by 38 in VN."}, "notes": ["The spectrum is that of independent particles, without local fields or spin–orbit coupling. The free electrons' damping isn't calculated, but taken as 0.1 eV. The transitions between bands are smeared by 0.1 eV, and their lifetimes, which would smooth peaks and dips, are left out.", "A reflectance is a flat surface's at normal incidence, and the colour is that of its mirror reflection in daylight. They and ε are means over polarisations. The film is free-standing and has that mean ε, and the sunlight is AM1.5G. The sphere is far smaller than the wavelength, and a value for a range is a mean over photon energy.", "The lowest plasmon is taken as the first energy at which ε₁ rises through zero with an ε₂ under 2, or under 5 if that zero is sharp. The strongest peak of energy loss can lie far higher."], "values": {"unscreened_plasma_energy_of_free_electrons_eV": 3.22, "least_unscreened_plasma_energy_over_polarisations_eV": 3.12, "polarisation_of_plasmon_and_onset": "none, as they are those of the mean ε", "lowest_plasmon_eV": 0.81, "interband_onset_eV": 0.79, "width_of_clear_window_above_plasmon_eV": 0.0, "reflectance_percent": {"450 nm": 41, "550 nm": 39, "633 nm": 40, "650 nm": 40}, "permittivity_at_633_nm": {"ε1": 12, "ε2": 11}, "interband_ε2": {"0.5 eV": 0.39, "0.75 eV": 0.83, "1 eV": 2.3, "1.25 eV": 4.1, "1.5 eV": 5.4, "2 eV": 12, "3 eV": 14, "5 eV": 7.9}, "colour_CIELAB": {"L*": 69, "a*": 2, "b*": -2, "C*": 2}, "sunlight_absorbed_by_an_opaque_piece_percent": 62, "daylight_through_a_10_nm_film_percent": 34, "width_of_hyperbolic_range_eV": 0.0, "absorption_of_a_small_sphere_in_water_um2_per_um3": {"400 to 700 nm": 10, "700 to 1350 nm": 3.0}, "mean_interband_ε2_from_800_to_2500_nm": 2.6}, "structure": {"cell": {"a": 4.918, "c": 4.698}, "sites": [["Ba", "1a", 0, 0, 0], ["Ru", "1d", 0.5, 0.5, 0.5], ["Zn", "2e", 0, 0.5, 0.5], ["Ge", "1c", 0.5, 0.5, 0]], "relaxed_in": "r²SCAN", "starting_structure": "a calculated one from the Alexandria database"}, "ground_state": {"method": "r²SCAN", "program": "dft", "energy_above_hull_meV_per_atom": 35, "magnetic_order": "none"}, "notes_on_the_results": {"notes": ["The free electrons' plasma energy is 3.22 eV (3.1 across c and 3.4 along c). With the transitions between bands, the lowest plasmon lies at 0.81 eV, where the mean ε₁ rises through zero and ε₂, with the free electrons' part, is 3.0. With such a loss a zero counts only if its width is under a fifth of its energy, and this one's width is 0.14 eV, which depends on the assumed damping. By axis, the lowest plasmons are: 0.86 eV across c and 0.74 eV along c.", "Up to 8 eV, the mean ε₂ of the transitions between bands has a local peak of 14 at 3.8 eV. It first reaches 1 at 0.79 eV. It is over 1 at the plasmon, so no clear window, in which it would stay under 1, opens there.", "At 633 nm, depending on the polarisation, it reflects 37% across c and 45% along c, a contrast of 7 points by the unrounded values.", "Between 0.5 and 5 eV, a small sphere of it in water absorbs with its most prominent peak at 0.77 eV, where its cross-section for each volume is 23 μm² per μm³ and ε is −3.5 + 2.7i for the polarisation that absorbs most. By 5 eV that cross-section has risen further, to 61. The sphere's plasmon needs ε₁ near −3.5 and a small ε₂.", "From 3.85 eV to 4.28 eV, ε₁ is negative for one polarisation and positive for another, and that is the widest of several such stretches. But to count as hyperbolic it has to be larger in size than ε₂ in both, and no such range is 0.05 eV wide. Within that stretch it comes nearest at 3.98 eV, where ε is 3.9 + 11i across c and −6.3 + 18i along c."]}, "run_times": {"this_property": ["r²SCAN single point with independent-particle optics (5 atoms, 588 k-points, 294-point k-mesh for the optics, 76 bands, k·p interpolation between the k-points): 39 s on 4 vCPUs (AMD EPYC)."]}}